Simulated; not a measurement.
{"formula": "LaSF", "space_group": "Pnma", "property": "spin–orbit splittings at the band edges", "method": {"name": "r²SCAN with spin–orbit coupling", "program": "dft", "known_error": "In our tests on 11 semiconductors with no atom heavier than tellurium, r²SCAN's split-off energies were typically 5% under the measured ones (in Carrier and Wei, arXiv:cond-mat/0403409), while its gaps are usually too narrow, and its spin splittings have had only one test against measurement (Sakano et al., arXiv:1205.3005)."}, "notes": ["The bands, and so the gap, were made self-consistent with spin–orbit coupling, with no atom moved.", "The crystal has an inversion, which with time reversal keeps every level twofold, so no band's spins are split.", "Coordinates of k are in the reciprocal axes of the conventional cell.", "The remaining notes are on the crystal's structure and ground state.", "The gap in r²SCAN is typically 20 to 30% too narrow, by our tests."], "caution": "The crystal's structure or ground state is in some doubt; see the notes after the results.", "structure": {"cell": {"a": 6.942, "b": 4.221, "c": 9.304}, "sites": [["La", "4c", 0.2313, 0.25, 0.0655], ["S", "4c", 0.1347, 0.25, 0.3691], ["F", "4c", 0.4528, 0.25, 0.5946]], "relaxed_in": "r²SCAN", "starting_structure": "a calculated one from the Alexandria database"}, "values": {"r²SCAN_gap_without_the_coupling_eV": 3.39, "r²SCAN_gap_with_the_coupling_eV": 3.39, "valence_top_at": "near k = (0, 0.35, 0)", "conduction_bottom_at": "Γ", "valence_spin_splitting_meV": 0, "valence_spin_splitting_coefficient_α_eV_Å": 0, "conduction_spin_splitting_meV": 0, "conduction_spin_splitting_coefficient_α_eV_Å": 0}, "measured": ["Measured on LaSF (P4/nmm): band gap 2.71 eV (powder, diffuse reflectance).", "Measured on LaSF (P4/nmm): optical gap 2.8 eV (at an unstated temperature).", "Measured on LaSF (tetragonal, PbFCl type, P4/nmm): optical gap 3.0 eV (diffuse reflectance)."], "ground_state": {"method": "r²SCAN", "program": "dft", "energy_above_hull_meV_per_atom": 136, "magnetic_order": "none"}, "notes_on_the_results": {"notes": ["Without the coupling, neither edge is a threefold level that lies clear of the other bands, so no split-off energy is given.", "The remaining notes are on the crystal's structure and ground state.", "The crystal lies 136 meV per atom above another structure of this formula, a measured one (COD 1521890) in space group P4/nmm."]}, "run_times": {"this_property": ["r²SCAN+SOC single point with band energies (12 atoms, 36 k-points, with a search for the band edges over many further k-points): 17 s on 16 vCPUs (Intel Xeon)."]}}